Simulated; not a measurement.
{"formula": "InVO4", "space_group": "P2/c", "property": "Seebeck coefficient against doping and temperature", "of": {"carriers": "holes"}, "method": {"name": "Boltzmann equation at a constant relaxation time, on r²SCAN's bands with spin–orbit coupling", "program": "The DFT code and BoltzTraP2 26.3.1"}, "notes": ["BoltzTraP2 interpolated the bands from 312 k-points that symmetry leaves distinct, and misses further points near the edges by about 1 meV.", "Each mass is that of one parabolic band with as many holes and the same conductivity or Seebeck coefficient.", "The values without an axis are for grains of all orientations side by side. In so low a symmetry the axes are the conductivity's principal ones, which are found anew at each doping and temperature.", "While one sign of carrier conducts, the coefficient depends on how the relaxation time changes with energy, and not on its length. The second set of values has scattering in proportion to the density of states, which in doped crystals missed measurements by more, nearly always falling short, and sometimes had the wrong sign.", "Doping only moves the Fermi level in the static crystal's bands, which is crude at 10²¹ per cm³. Phonon drag and polarons are left out, and whether the crystal can be so doped or so heated isn't calculated.", "The remaining notes are on the crystal's structure and ground state.", "A real form can lie above another if it is made at high pressure or temperature. DFT can also misrank two forms, as r²SCAN puts rutile above anatase, and hcp Co above bcc.", "The gap in r²SCAN is typically 20 to 30% too narrow, by our tests."], "caution": "Some of these results are doubtful; see the notes after them.", "values": {"net_doping_per_cm3": [1e+18, 1e+19, 1e+20, 1e+21], "seebeck_coefficient_microvolt_per_K": {"300 K": [615, 418, 237, 105], "600 K": [740, 542, 347, 169], "900 K": [798, 600, 403, 213]}, "seebeck_coefficient_with_scattering_by_density_of_states_microvolt_per_K": {"300 K": [512, 315, 134, 40], "600 K": [637, 439, 246, 89], "900 K": [710, 512, 315, 135]}, "seebeck_coefficient_by_axis_microvolt_per_K": {"best conducting": {"300 K": [612, 416, 233, 92], "600 K": [724, 526, 330, 149], "900 K": [778, 580, 382, 192]}, "second": {"300 K": [629, 433, 256, 129], "600 K": [768, 570, 375, 193], "900 K": [821, 623, 425, 232]}, "third": {"300 K": [602, 406, 229, 135], "600 K": [774, 577, 383, 214], "900 K": [843, 645, 448, 258]}}, "conductivity_over_relaxation_time_1e18_per_ohm_m_s": {"300 K": [0.017, 0.17, 1.6, 13], "600 K": [0.012, 0.12, 1.2, 11], "900 K": [0.0095, 0.094, 0.93, 8.5]}, "conductivity_over_relaxation_time_by_axis_1e18_per_ohm_m_s": {"best conducting": {"300 K": [0.036, 0.36, 3.4, 26], "600 K": [0.024, 0.24, 2.4, 20], "900 K": [0.017, 0.17, 1.7, 14]}, "second": {"300 K": [0.011, 0.11, 1.0, 9.6], "600 K": [0.0095, 0.095, 0.94, 9.0], "900 K": [0.0081, 0.081, 0.81, 7.7]}, "third": {"300 K": [0.0047, 0.047, 0.43, 3.3], "600 K": [0.0037, 0.037, 0.37, 3.5], "900 K": [0.0034, 0.034, 0.34, 3.4]}}, "undoped_seebeck_coefficient_microvolt_per_K": {"900 K": 95}, "undoped_seebeck_coefficient_with_scattering_by_density_of_states_microvolt_per_K": {"900 K": 140}, "undoped_seebeck_coefficient_by_axis_microvolt_per_K": {"best conducting": {"900 K": 330}, "second": {"900 K": 205}, "third": {"900 K": -553}}, "undoped_conductivity_over_relaxation_time_1e18_per_ohm_m_s": {"900 K": 4.9e-05}, "undoped_conductivity_over_relaxation_time_by_axis_1e18_per_ohm_m_s": {"best conducting": {"900 K": 7.2e-05}, "second": {"900 K": 4.2e-05}, "third": {"900 K": 3.3e-05}}, "undoped_carriers_of_each_sign_per_cm3": {"900 K": 2800000000000000.0}, "fermi_level_below_the_valence_band_top_eV": {"300 K": [-0.11, -0.05, 0.01, 0.11], "600 K": [-0.31, -0.19, -0.06, 0.08], "900 K": [-0.53, -0.35, -0.17, 0.02]}, "conductivity_mass_in_electron_masses": {"300 K": [1.7, 1.7, 1.7, 2.2], "600 K": [2.3, 2.3, 2.3, 2.6], "900 K": [3.0, 3.0, 3.0, 3.3]}, "seebeck_mass_in_electron_masses": {"300 K": [2.6, 2.6, 2.8, 3.8], "600 K": [3.4, 3.4, 3.4, 3.6], "900 K": [3.5, 3.5, 3.5, 3.6]}, "highest_power_factor_over_relaxation_time_1e10_W_per_m_K2_s": {"300 K": 15, "600 K": 30, "900 K": 38}, "doping_at_that_power_factor_per_cm3": {"300 K": 7e+20, "600 K": 1e+21, "900 K": 1e+21}, "seebeck_coefficient_at_that_power_factor_microvolt_per_K": {"300 K": 121, "600 K": 169, "900 K": 213}, "gap_of_these_bands_eV": 1.98}, "structure": {"cell": {"a": 4.737, "b": 5.632, "c": 4.942, "beta": 92.15}, "sites": [["In", "2e", 0, 0.2005, 0.25], ["V", "2f", 0.5, 0.6809, 0.25], ["O", "4g", 0.2515, 0.1235, 0.611], ["O", "4g", 0.2897, 0.4032, 0.0441]], "relaxed_in": "r²SCAN", "starting_structure": "a calculated one from the Materials Project"}, "ground_state": {"method": "r²SCAN", "program": "dft", "energy_above_hull_meV_per_atom": 57, "magnetic_order": "none"}, "notes_on_the_results": {"notes": ["The bands have a gap of 1.98 eV, against a gap of 1.98 eV without spin–orbit coupling.", "Within 0.3 eV of their top, the valence bands have maxima at the zone-boundary point k = (0, 0.5, 0) (one valley), at the zone-boundary point k = (0.5, 0, 0) (one valley, 0.16 eV lower) and at a point near k = (0.33, 0, −0.11) (2 valleys, 0.23 eV lower). Here k is in the reciprocal axes of the conventional cell. Valleys with a barrier of under 15 meV between them count as one.", "The undoped values hang on the gap, and the coefficient above all on the assumption that electrons and holes have the same relaxation time. At 900 K they hold only for a perfect crystal, since a real one's defects can outnumber so few carriers. At 900 K the coefficient can be tens of μV/K off, since the sums count no state over 18 kT from the Fermi level. At 300 and 600 K the gap is too wide for the sums to give them.", "The highest power factor is sought among the dopings of 10¹⁷ to 10²¹ per cm³ that give the coefficient the carriers' own sign, and leave the Fermi level within 0.5 eV of the gap. At 600 and 900 K it is still rising at one of those limits.", "The remaining notes are on the crystal's structure and ground state.", "The crystal lies 57 meV per atom above another structure of this formula, a measured one (COD 2106117) in space group Cmcm."], "on_the_method": {"known_error": "In our only tests with gaps over 1 eV in r²SCAN, on three oxides and TiCoSb, whose gaps reach 2.2 eV, it fell short of all 14 measured coefficients, typically by a third."}}, "run_times": {"this_property": ["r²SCAN+SOC single point with band energies, 3 runs (12 atoms, 72 k-points): from 9 s (bands at 12 k-points) to 29 s (bands at 235 k-points) on 16 vCPUs (AMD EPYC), summing to 54 s.", "BoltzTraP2, band interpolation and Boltzmann transport (12 atoms, 13 bands, 312 irreducible k-points): 8 s on 4 vCPUs (Intel Xeon).", "BoltzTraP2, band interpolation and search for valleys (12 atoms, 13 bands, 312 irreducible k-points): 4 s on 4 vCPUs (Intel Xeon).", "Together these used 15 vCPU-minutes."]}}